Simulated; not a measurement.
{"formula": "MgFe2F6", "space_group": "Pnnm", "property": "phonon spectrum", "method": {"name": "harmonic phonons by finite displacements in r²SCAN+U", "program": "Our DFT code for the forces and phonopy 4.13 for the interpolation, with our own scripts for the force constants and sums", "known_error": "In our tests of r²SCAN, 11 of 136 crystals with a measured structure had an imaginary mode, and in 7 crystals whose lowest mode was at 20i to 73i cm⁻¹, VASP's lay within 9 cm⁻¹ of it."}, "notes": ["The force constants are from frozen waves at 8 distinct wavevectors, on a superlattice that is at least 9 Å across.", "The LO–TO splitting is from Born charges and ε∞ found by perturbation theory in our DFT code with PBEsol+U, on the crystal as relaxed in PBEsol+U, with a U of 3.5 eV on Fe, so the longitudinal modes and the highest frequency are less sure than the rest.", "The optical frequencies at Γ are without the shift of the longitudinal modes.", "The zone's boundary is listed only where a wave doubles the cell.", "The dispersion's lines are in the reciprocal axes of the conventional cell, and run from Γ up to the wave that doubles the primitive cell. A point with * is interpolated, which is least sure for the lowest branches, and can make a real mode imaginary. At ζ = 0 the longitudinal modes have their shift for that direction. On a superlattice under 10 Å across, a low mode with * can be off by half or more, as one was in our test of HfVGe.", "A negative frequency is an imaginary one.", "Wavevectors q are in the reciprocal axes of the conventional cell.", "The remaining notes are on the crystal's structure and ground state.", "In our tests on five chlorides and bromides, the gap in r²SCAN with a U was up to 1.5 eV too narrow. We have tested no fluoride, whose gap may be several eV too narrow.", "r²SCAN+U can choose the wrong magnetic order, or give one to a crystal that really has none."], "caution": "Some of these results are doubtful; see the notes after them.", "values": {"has_imaginary_modes": true, "most_imaginary_frequency_cm-1": -208, "most_imaginary_at": "Γ", "highest_frequency_cm-1": 556, "optical_frequencies_at_gamma_cm-1": [-208, 59, 85, 107, 126, 127, 130, 142, 145, 152, 161, 166, 175, 180, 209, 211, 212, 216, 218, 239, 242, 247, 267, 275, 275, 276, 288, 288, 297, 300, 302, 303, 307, 308, 341, 370, 372, 372, 376, 391, 396, 400, 406, 414, 415, 445, 459, 477, 489, 513, 519], "highest_longitudinal_frequency_at_gamma_cm-1": 556, "frequencies_at_zone_boundary_cm-1": {"q = (0, 0, 1/2)": [-132, -132, 45, 45, 53, 53, 109, 109, 124, 124, 145, 145, 175, 175, 179, 179, 182, 182, 194, 194, 228, 228, 243, 243, 262, 262, 273, 273, 285, 285, 285, 285, 301, 301, 316, 316, 345, 345, 365, 365, 379, 379, 386, 386, 420, 420, 422, 422, 469, 469, 476, 476, 548, 548], "q = (1/2, 0, 0)": [-109, -109, 76, 76, 88, 88, 113, 113, 114, 114, 141, 141, 168, 168, 170, 170, 180, 180, 192, 192, 203, 203, 226, 226, 262, 262, 264, 264, 291, 291, 295, 295, 316, 316, 318, 318, 328, 328, 378, 378, 385, 385, 386, 386, 436, 436, 441, 441, 468, 468, 469, 469, 516, 516], "q = (1/2, 1/2, 0)": [-105, -105, 97, 97, 110, 110, 111, 111, 115, 115, 141, 141, 156, 156, 163, 163, 164, 164, 209, 209, 213, 213, 215, 215, 261, 261, 263, 263, 277, 277, 298, 298, 319, 319, 328, 328, 346, 346, 353, 353, 378, 378, 391, 391, 437, 437, 453, 453, 455, 455, 462, 462, 519, 519], "q = (0, 1/2, 0)": [-100, -100, 77, 77, 111, 111, 124, 124, 128, 128, 152, 152, 160, 160, 168, 168, 180, 180, 194, 194, 204, 204, 226, 226, 254, 254, 260, 260, 278, 278, 298, 298, 313, 313, 345, 345, 351, 351, 353, 353, 370, 370, 400, 400, 403, 403, 433, 433, 463, 463, 495, 495, 538, 538], "q = (1/2, 1/2, 1/2)": [-84, -84, 93, 93, 98, 98, 112, 112, 127, 127, 135, 135, 137, 137, 170, 170, 181, 181, 200, 200, 215, 215, 230, 230, 256, 256, 263, 263, 287, 287, 291, 291, 322, 322, 323, 323, 345, 345, 353, 353, 383, 383, 385, 385, 429, 429, 445, 445, 459, 459, 484, 484, 510, 510], "q = (1/2, 0, 1/2)": [34, 34, 53, 53, 74, 74, 120, 120, 121, 121, 147, 147, 157, 157, 181, 181, 186, 186, 190, 190, 201, 201, 245, 245, 246, 246, 267, 267, 284, 284, 293, 293, 306, 306, 324, 324, 330, 330, 375, 375, 380, 380, 389, 389, 421, 421, 441, 441, 474, 474, 489, 489, 504, 504], "q = (0, 1/2, 1/2)": [66, 66, 94, 94, 111, 111, 119, 119, 138, 138, 139, 139, 148, 148, 161, 161, 170, 170, 203, 203, 220, 220, 234, 234, 246, 246, 252, 252, 278, 278, 301, 301, 310, 310, 339, 339, 343, 343, 361, 361, 372, 372, 381, 381, 424, 424, 440, 440, 464, 464, 471, 471, 547, 547]}, "dispersion_cm-1": {"(ζ, 0, 0)": {"ζ = 0": [-208, 0, 0, 0, 59, 90, 107, 126, 127, 130, 145, 152, 156, 161, 166, 175, 180, 209, 211, 214, 216, 218, 239, 242, 247, 267, 275, 276, 276, 288, 297, 300, 302, 303, 306, 307, 308, 341, 370, 372, 372, 391, 394, 400, 406, 414, 415, 445, 459, 475, 489, 513, 519, 521], "ζ = 1/4*": [-185, 43, 49, 67, 68, 86, 105, 119, 135, 136, 136, 147, 148, 162, 165, 176, 179, 185, 187, 218, 221, 221, 224, 234, 245, 262, 271, 276, 282, 291, 295, 299, 311, 311, 314, 317, 319, 326, 371, 372, 382, 390, 390, 393, 414, 424, 434, 444, 461, 473, 480, 495, 514, 521], "ζ = 1/2": [-109, -109, 76, 76, 88, 88, 113, 113, 114, 114, 141, 141, 168, 168, 170, 170, 180, 180, 192, 192, 203, 203, 226, 226, 262, 262, 264, 264, 291, 291, 295, 295, 316, 316, 318, 318, 328, 328, 378, 378, 385, 385, 386, 386, 436, 436, 441, 441, 468, 468, 469, 469, 516, 516]}, "(0, ζ, 0)": {"ζ = 0": [-208, 0, 0, 0, 59, 85, 115, 126, 128, 130, 142, 145, 152, 161, 175, 179, 180, 209, 211, 212, 216, 218, 239, 242, 247, 275, 275, 276, 288, 288, 292, 300, 302, 303, 304, 307, 308, 341, 370, 372, 376, 391, 396, 400, 405, 406, 415, 428, 445, 477, 489, 513, 519, 549], "ζ = 1/4*": [-175, -35, 45, 83, 92, 104, 104, 115, 128, 135, 139, 142, 152, 153, 177, 184, 186, 194, 205, 206, 208, 215, 215, 239, 253, 265, 271, 272, 277, 280, 280, 309, 309, 322, 323, 323, 329, 332, 368, 370, 372, 385, 391, 393, 405, 413, 427, 429, 450, 475, 490, 505, 524, 547], "ζ = 1/2": [-100, -100, 77, 77, 111, 111, 124, 124, 128, 128, 152, 152, 160, 160, 168, 168, 180, 180, 194, 194, 204, 204, 226, 226, 254, 254, 260, 260, 278, 278, 298, 298, 313, 313, 345, 345, 351, 351, 353, 353, 370, 370, 400, 400, 403, 403, 433, 433, 463, 463, 495, 495, 538, 538]}, "(0, 0, ζ)": {"ζ = 0": [-208, 0, 0, 0, 59, 85, 107, 126, 127, 130, 142, 145, 152, 161, 166, 175, 180, 209, 211, 212, 218, 231, 239, 242, 247, 267, 275, 275, 276, 288, 289, 297, 300, 302, 303, 307, 341, 353, 370, 372, 372, 376, 396, 400, 406, 414, 415, 443, 445, 459, 477, 513, 519, 556], "ζ = 1/4*": [-187, -46, 25, 46, 57, 70, 74, 122, 132, 134, 146, 147, 156, 163, 165, 184, 186, 193, 203, 207, 222, 233, 237, 245, 249, 269, 273, 274, 282, 285, 288, 290, 290, 310, 312, 312, 341, 350, 366, 371, 372, 376, 391, 395, 412, 418, 418, 433, 458, 462, 475, 495, 535, 555], "ζ = 1/2": [-132, -132, 45, 45, 53, 53, 109, 109, 124, 124, 145, 145, 175, 175, 179, 179, 182, 182, 194, 194, 228, 228, 243, 243, 262, 262, 273, 273, 285, 285, 285, 285, 301, 301, 316, 316, 345, 345, 365, 365, 379, 379, 386, 386, 420, 420, 422, 422, 469, 469, 476, 476, 548, 548]}}, "density_of_states": {"bin_width_cm-1": 40, "percent_of_modes": [1, 3, 7, 11, 10, 9, 9, 11, 8, 10, 5, 8, 4, 2], "percent_imaginary": 3.0}, "mean_frequency_cm-1": null, "zero_point_energy_meV_per_atom": null, "vibrational_entropy_J_per_K_mol_atoms": null, "isochoric_heat_capacity_J_per_K_mol_atoms": null}, "structure": {"cell": {"a": 4.854, "b": 5.401, "c": 8.574}, "sites": [["Mg", "2a", 0, 0, 0], ["Fe", "4f", 0, 0.5, 0.1882], ["F", "4g", 0.1958, 0.32, 0], ["F", "8h", 0.2223, 0.8417, 0.168]], "relaxed_in": "r²SCAN+U (U = 2.5 eV on Fe)", "starting_structure": "a calculated one from the Alexandria database"}, "ground_state": {"method": "r²SCAN+U", "program": "our DFT code", "energy_above_hull_meV_per_atom": 55, "magnetic_order": "antiferromagnetic"}, "notes_on_the_results": {"notes": ["There are imaginary modes at 6 of the 8 wavevectors that were calculated. The lowest calculated mode is 208i cm⁻¹ at Γ. It has 96% of its kinetic energy on F. F moves furthest. So the crystal would distort at 0 K, unless zero-point motion prevents it. Heat can make such a structure stable, which harmonic phonons can't show.", "The sums over the modes don't count as values, since they need every mode to be real. With every imaginary mode, which is 3.0% of all, taken as a real one of the same size, the sums over the zone give a mean frequency of 271 cm⁻¹, a zero-point energy of 50.4 meV per atom, and at 298 K an entropy of 24.0 and a heat capacity of 21.2 J/(K·mol of atoms).", "The forces are those of its calculated antiferromagnetic order at 0 K."]}, "run_times": {"this_property": ["Our DFT code, r²SCAN+U single point, 74 runs (spin-polarised): from 14 s (18 atoms, 96 k-points) to 5.4 min (36 atoms, 48 k-points) on 16 vCPUs, summing to 92 min.", "Our DFT code, PBEsol+U single point, 4 runs (18 atoms, spin-polarised): from 13 s (24 k-points, light settings) to 29 s (48 k-points) on 4 vCPUs (Intel Xeon), summing to 83 s.", "Our DFT code, PBEsol+U single point (18 atoms, 180 k-points, spin-polarised): 13 s on 16 vCPUs (AMD EPYC).", "Our DFT code, PBEsol+U search for the lowest filling of the orbitals, 2 runs (18 atoms, 18 k-points, spin-polarised, light settings): 15 s to 8.7 min each on 4 vCPUs (Intel Xeon).", "Our DFT code, PBEsol+U relaxation (18 atoms, 48 k-points, spin-polarised, 5 steps): 8 s on 16 vCPUs (AMD EPYC).", "Our DFT code, PBEsol+U single point with band energies, 2 runs (18 atoms, 180 k-points, spin-polarised): 14 s (bands at 94 k-points) and 19 s (bands at 20 k-points) on 16 vCPUs.", "Our DFT code, PBEsol+U DFPT permittivity and Born charges with their ground state (18 atoms, 72 k-points, 288-point k-mesh for the field's response in a reduced basis, spin-polarised): 3.0 min on 16 vCPUs (AMD EPYC).", "phonopy, phonon spectrum and thermal properties from given force constants (18 atoms): 4 s on 4 vCPUs (AMD EPYC).", "phonopy, phonon density of states from given force constants (18 atoms): 3 s on 4 vCPUs (AMD EPYC).", "phonopy, phonon dispersion from given force constants (18 atoms): 1 s on 4 vCPUs (AMD EPYC).", "Together these used 26 vCPU-hours."]}}